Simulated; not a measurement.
{"material": "amorphous Sr₀.₈Si₀.₂O₁.₂ on InP", "family": "amorphous insulators on silicon, germanium and other cubic channels", "design": {"channel": "InP", "host": "Sr", "guest": "Si", "share": 0.2, "nitrogen": 0}, "what": "one periodic stack of amorphous Sr₀.₈Si₀.₂O₁.₂ and InP(001), with two interfaces", "formula": "In48Sr52O90P40Si13", "method": "A stack is periodic, with two abrupt interfaces on InP(001), and has no native oxide, interlayer, hydrogen or fixed charge. Both of the channel's faces end in In. The insulator has just enough extra anions to take the electrons of the faces' cut bonds. The insulator was melted and quenched between the faces by the learned potential PET-MAD, with every mass set to 25 u, under restraints that keep the channel whole, its back bonds free of anions, the anions apart and the film unpolarised. Then r²SCAN relaxed it for up to about eight steps at one k-point, with the channel's inner planes held, and lined up the two sides by the potentials at their atoms. The insulator's edges are medians over 6 cells of the glass alone, which PET-MAD quenched and r²SCAN relaxed. They are from PBE0 with 1/ε∞ of exact exchange, in one snapshot of PET-MAD's zero-point and 300 K vibrations. The channel's edges are HSE06's at r²SCAN's lattice, with the valence edge raised as spin–orbit coupling raises r²SCAN's. The code is our DFT code, but for the channel's lattice and spin–orbit shift and the glass's ε∞, which are VASP's.", "check_against_measurements": {"summary": "This method failed its check, against internal photoemission from one group on 12 channels and photoemission from seven groups on silicon. Between channels, a change in the insulator's conduction edge over the channel's valence edge was 0.68 eV off (root mean square), where 0.5 was allowed and predicting no change gives 0.70. A change of insulator was 0.69 eV off for electrons, against 0.64, and 0.87 for holes, against 0.92. Without silica, both were about twice as far off as predicting no change. Against internal photoemission, the conduction edges of insulators other than silica lay 0.5 eV too low on silicon, on average, and 0.5 eV too high on germanium. Barriers for holes were 0.7 eV too high on average, and Al₂O₃'s and HfO₂'s on silicon 0.9 to 2.3 eV too high. Nine of the alloy channels weren't compared, SiGe among them. The channel's gap, which the barrier for electrons subtracts, is unchecked, as are the density, the permittivity and the bonds.", "properties": {}}, "caveats": ["The potential feels no long-range field, and it sets where the ions near the interface end up, and so the interface's dipole. Melting eight pairs again in r²SCAN moved their mean barriers by up to 0.7 eV, and the standard errors leave that out.", "A stack has a gap if r²SCAN gives it over 0.3 eV at its one k-point. The others are averaged in, and the mean is unsound if they are the majority.", "By our own rule, a cell is partly crystallised if its cations' strongest Bragg peak is over half a perfect crystal's. Glassy ones have 0.15 to 0.4 of it, and some lie between.", "The hybrid's gaps of these glasses can miss those of real films by about 2 eV either way. Silica's is 9.9 eV against a measured 8.9 (Afanas'ev and Stesmans, 2000)."], "this_stack": {"electron_barrier_ev": 2.513, "hole_barrier_ev": 1.245, "r2scan_gap_at_one_k_point_ev": 1.289}, "mean_of_all_stacks": {"electron_barrier_ev": 2.122, "hole_barrier_ev": 1.636, "percent_with_a_gap": 100.0}, "partly_crystallised": false, "strongest_bragg_peak_of_the_cations": 0.228, "mean_atom_of_the_channel_faces": {"bonds_to_insulator_anions": 2.25, "bonds_to_insulator_cations": 0.125, "bonds_along_the_face": 0.0, "share_with_under_four_bonds": 0.0}, "largest_force_left_ev_angstrom": 0.216, "quench_ps": 13.8, "structure_from_learned_potential": {"lattice_angstrom": [[11.81, 0.0, 0.0], [0.0, 11.81, 0.0], [0.0, 0.0, 37.134]], "sites_fractional": [["In", 0.0465, 0.0526, 0.3992], ["In", 0.3082, 0.2598, 0.4044], ["In", 0.9953, 0.4908, 0.3899], ["In", 0.22, 0.7253, 0.393], ["In", 0.5119, 0.0038, 0.392], ["In", 0.7596, 0.2801, 0.3968], ["In", 0.4942, 0.5007, 0.3967], ["In", 0.7272, 0.7173, 0.4043], ["P", 0.1418, 0.3649, 0.3603], ["P", 0.3815, 0.127, 0.3557], ["P", 0.1237, 0.8863, 0.3596], ["P", 0.3725, 0.6286, 0.3569], ["P", 0.622, 0.3828, 0.3565], ["P", 0.8832, 0.1334, 0.3617], ["P", 0.6355, 0.8644, 0.3596], ["P", 0.8658, 0.6275, 0.3583], ["In", 0.0072, 0.2546, 0.3188], ["In", 0.2511, 0.0013, 0.3174], ["In", 0.9974, 0.7534, 0.319], ["In", 0.2478, 0.4971, 0.3182], ["In", 0.5036, 0.2527, 0.3166], ["In", 0.7563, 0.0014, 0.3202], ["In", 0.5027, 0.753, 0.318], ["In", 0.7503, 0.5033, 0.3167], ["P", 0.125, 0.125, 0.2783], ["P", 0.375, 0.375, 0.2783], ["P", 0.125, 0.625, 0.2783], ["P", 0.375, 0.875, 0.2783], ["P", 0.625, 0.125, 0.2783], ["P", 0.875, 0.375, 0.2783], ["P", 0.625, 0.625, 0.2783], ["P", 0.875, 0.875, 0.2783], ["In", 0.0, 0.0, 0.2385], ["In", 0.25, 0.25, 0.2385], ["In", 0.0, 0.5, 0.2385], ["In", 0.25, 0.75, 0.2385], ["In", 0.5, 0.0, 0.2385], ["In", 0.75, 0.25, 0.2385], ["In", 0.5, 0.5, 0.2385], ["In", 0.75, 0.75, 0.2385], ["P", 0.125, 0.375, 0.1988], ["P", 0.375, 0.125, 0.1988], ["P", 0.125, 0.875, 0.1988], ["P", 0.375, 0.625, 0.1988], ["P", 0.625, 0.375, 0.1988], ["P", 0.875, 0.125, 0.1988], ["P", 0.625, 0.875, 0.1988], ["P", 0.875, 0.625, 0.1988], ["In", 0.0, 0.25, 0.159], ["In", 0.25, 0.0, 0.159], ["In", 0.0, 0.75, 0.159], ["In", 0.25, 0.5, 0.159], ["In", 0.5, 0.25, 0.159], ["In", 0.75, 0.0, 0.159], ["In", 0.5, 0.75, 0.159], ["In", 0.75, 0.5, 0.159], ["P", 0.125, 0.125, 0.1193], ["P", 0.375, 0.375, 0.1193], ["P", 0.125, 0.625, 0.1193], ["P", 0.375, 0.875, 0.1193], ["P", 0.625, 0.125, 0.1193], ["P", 0.875, 0.375, 0.1193], ["P", 0.625, 0.625, 0.1193], ["P", 0.875, 0.875, 0.1193], ["In", 0.9972, 0.0047, 0.0806], ["In", 0.2552, 0.2427, 0.079], ["In", 0.0037, 0.5024, 0.0775], ["In", 0.252, 0.7487, 0.0784], ["In", 0.4972, 0.9969, 0.0778], ["In", 0.7532, 0.2465, 0.0803], ["In", 0.5028, 0.4976, 0.0802], ["In", 0.7543, 0.7481, 0.0775], ["P", 0.1334, 0.3726, 0.0396], ["P", 0.3638, 0.1105, 0.0364], ["P", 0.1291, 0.889, 0.0421], ["P", 0.3833, 0.6198, 0.0378], ["P", 0.6269, 0.3676, 0.0408], ["P", 0.8743, 0.1258, 0.0381], ["P", 0.6212, 0.8663, 0.0376], ["P", 0.8904, 0.6352, 0.0336], ["In", 0.9967, 0.26, 0.9999], ["In", 0.2069, 0.0059, 0.9876], ["In", 0.9873, 0.8159, 0.997], ["In", 0.2922, 0.4628, 0.0002], ["In", 0.5102, 0.226, 0.004], ["In", 0.7424, 0.0018, 0.0004], ["In", 0.525, 0.7159, 0.9952], ["In", 0.7598, 0.49, 0.0046], ["O", 0.0025, 0.7302, 0.725], ["Sr", 0.2491, 0.8039, 0.5426], ["Sr", 0.923, 0.1511, 0.8042], ["O", 0.0216, 0.4921, 0.4822], ["Si", 0.1167, 0.0785, 0.7468], ["Sr", 0.6521, 0.9848, 0.7923], ["Sr", 0.7507, 0.2478, 0.9303], ["O", 0.6333, 0.3708, 0.8932], ["Si", 0.7389, 0.0179, 0.8783], ["Sr", 0.2128, 0.5417, 0.4654], ["O", 0.2497, 0.7583, 0.4474], ["O", 0.8448, 0.8835, 0.9719], ["O", 0.4958, 0.3935, 0.7998], ["O", 0.4088, 0.3438, 0.9737], ["O", 0.0745, 0.1243, 0.5766], ["O", 0.3301, 0.1069, 0.6208], ["O", 0.8299, 0.7381, 0.6807], ["O", 0.3074, 0.2315, 0.7172], ["O", 0.4872, 0.1335, 0.7865], ["Sr", 0.9162, 0.3603, 0.7315], ["O", 0.7993, 0.0158, 0.8381], ["O", 0.1723, 0.1595, 0.425], ["Sr", 0.6747, 0.7766, 0.6375], ["Sr", 0.0122, 0.0162, 0.9175], ["O", 0.3555, 0.5556, 0.6865], ["Sr", 0.3993, 0.044, 0.7357], ["Sr", 0.4718, 0.0084, 0.5079], ["Sr", 0.8107, 0.4367, 0.4804], ["O", 0.5914, 0.3241, 0.6348], ["Sr", 0.7798, 0.4531, 0.8572], ["Sr", 0.5191, 0.9894, 0.9309], ["O", 0.008, 0.5959, 0.6703], ["Sr", 0.262, 0.2338, 0.9387], ["O", 0.174, 0.3047, 0.6632], ["O", 0.3185, 0.447, 0.899], ["O", 0.6434, 0.588, 0.9733], ["O", 0.2386, 0.9066, 0.8135], ["O", 0.4849, 0.2042, 0.5358], ["O", 0.5957, 0.615, 0.4256], ["Sr", 0.0347, 0.0176, 0.5203], ["O", 0.5036, 0.9278, 0.6837], ["Sr", 0.0212, 0.4257, 0.6373], ["O", 0.8359, 0.6162, 0.8907], ["Sr", 0.3632, 0.6267, 0.6258], ["O", 0.3212, 0.0308, 0.9456], ["O", 0.8922, 0.3759, 0.4198], ["O", 0.457, 0.8017, 0.5143], ["O", 0.7138, 0.9885, 0.6593], ["O", 0.8073, 0.7897, 0.4471], ["O", 0.7081, 0.7888, 0.7959], ["O", 0.5677, 0.6279, 0.6753], ["Sr", 0.7277, 0.1698, 0.5293], ["O", 0.9142, 0.3389, 0.8979], ["Sr", 0.555, 0.356, 0.5771], ["Si", 0.2667, 0.4794, 0.5485], ["O", 0.6321, 0.0903, 0.4761], ["O", 0.3222, 0.2479, 0.8675], ["Sr", 0.5365, 0.6673, 0.5539], ["Si", 0.0077, 0.301, 0.8679], ["O", 0.5149, 0.7925, 0.9462], ["O", 0.4904, 0.6195, 0.7426], ["O", 0.2166, 0.6304, 0.7776], ["O", 0.7919, 0.2463, 0.7669], ["O", 0.6425, 0.1254, 0.4072], ["O", 0.9985, 0.0147, 0.7567], ["Sr", 0.0265, 0.5833, 0.5404], ["Sr", 0.5135, 0.4779, 0.9324], ["O", 0.1417, 0.3816, 0.7314], ["O", 0.2274, 0.7755, 0.6098], ["Si", 0.5915, 0.1771, 0.4452], ["O", 0.8217, 0.0753, 0.9081], ["O", 0.4532, 0.1909, 0.4441], ["O", 0.6174, 0.0861, 0.8779], ["Sr", 0.2175, 0.0843, 0.8405], ["Sr", 0.7384, 0.2014, 0.6499], ["O", 0.7157, 0.8855, 0.8891], ["O", 0.7983, 0.1806, 0.5889], ["O", 0.1594, 0.1525, 0.7815], ["Sr", 0.7011, 0.4763, 0.6603], ["O", 0.1298, 0.3627, 0.8808], ["Sr", 0.8288, 0.794, 0.5333], ["Si", 0.2356, 0.5205, 0.9277], ["Sr", 0.4575, 0.7514, 0.4548], ["Sr", 0.2789, 0.1691, 0.5615], ["Sr", 0.8398, 0.7931, 0.8417], ["O", 0.1758, 0.4284, 0.9548], ["O", 0.4462, 0.9404, 0.4383], ["Sr", 0.45, 0.3372, 0.4896], ["O", 0.3658, 0.4166, 0.4278], ["O", 0.7991, 0.5905, 0.5291], ["Si", 0.6191, 0.9986, 0.6922], ["O", 0.5355, 0.4264, 0.705], ["O", 0.6743, 0.5434, 0.5893], ["Sr", 0.1294, 0.8204, 0.7665], ["Si", 0.1804, 0.8332, 0.8456], ["Sr", 0.6014, 0.2886, 0.7525], ["O", 0.8304, 0.9884, 0.5208], ["O", 0.4962, 0.7693, 0.6034], ["Sr", 0.382, 0.9136, 0.6315], ["Sr", 0.4069, 0.5879, 0.8004], ["O", 0.9638, 0.3555, 0.8304], ["O", 0.0368, 0.7908, 0.5204], ["Sr", 0.7309, 0.7433, 0.9329], ["O", 0.871, 0.3743, 0.9764], ["O", 0.2732, 0.3845, 0.5156], ["Sr", 0.1237, 0.585, 0.8345], ["O", 0.0895, 0.1716, 0.7131], ["Sr", 0.9522, 0.2804, 0.5628], ["O", 0.0957, 0.1459, 0.9681], ["Sr", 0.0129, 0.7608, 0.4562], ["Sr", 0.316, 0.3073, 0.7791], ["Sr", 0.4298, 0.2607, 0.6644], ["Sr", 0.0462, 0.2976, 0.4623], ["O", 0.2587, 0.009, 0.5157], ["O", 0.6252, 0.1188, 0.9737], ["O", 0.0973, 0.6146, 0.4133], ["O", 0.5787, 0.1318, 0.6983], ["Sr", 0.9687, 0.5057, 0.9313], ["O", 0.8436, 0.557, 0.7215], ["Sr", 0.021, 0.7727, 0.6301], ["Si", 0.7745, 0.5016, 0.5625], ["O", 0.913, 0.233, 0.5005], ["Si", 0.9192, 0.6511, 0.7004], ["O", 0.3292, 0.5874, 0.9517], ["O", 0.1625, 0.4495, 0.5759], ["O", 0.2066, 0.9871, 0.7314], ["O", 0.8957, 0.4765, 0.5826], ["Si", 0.1814, 0.2781, 0.7059], ["O", 0.8677, 0.3442, 0.6691], ["O", 0.2611, 0.7292, 0.8586], ["O", 0.0574, 0.7826, 0.8304], ["Sr", 0.5283, 0.2508, 0.8456], ["O", 0.8397, 0.8024, 0.5951], ["O", 0.7293, 0.3871, 0.5406], ["O", 0.2654, 0.4361, 0.829], ["O", 0.0383, 0.1672, 0.8656], ["Si", 0.4846, 0.5562, 0.7036], ["O", 0.3923, 0.4962, 0.568], ["O", 0.996, 0.9592, 0.6512], ["Sr", 0.2621, 0.7879, 0.9228], ["Sr", 0.6765, 0.7143, 0.7385], ["O", 0.237, 0.6002, 0.528], ["O", 0.1065, 0.8727, 0.9588], ["Sr", 0.8699, 0.0004, 0.6025], ["Sr", 0.8059, 0.993, 0.4571], ["O", 0.656, 0.3005, 0.4498], ["Sr", 0.2485, 0.9771, 0.453], ["Sr", 0.8903, 0.9288, 0.7053], ["O", 0.6803, 0.9441, 0.7281], ["O", 0.0218, 0.9746, 0.4487], ["Sr", 0.1798, 0.576, 0.7189], ["Si", 0.2617, 0.3704, 0.8661], ["O", 0.1423, 0.5987, 0.9094], ["Sr", 0.1332, 0.1032, 0.6419], ["O", 0.1587, 0.9209, 0.8795]]}, "structure_after_r2scan": {"lattice_angstrom": [[11.81, 0.0, 0.0], [0.0, 11.81, 0.0], [0.0, 0.0, 37.134]], "sites_fractional": [["In", 0.0456, 0.0535, 0.4012], ["In", 0.3075, 0.2566, 0.4066], ["In", 0.9962, 0.4907, 0.3906], ["In", 0.2217, 0.7284, 0.3926], ["In", 0.5094, 0.003, 0.3934], ["In", 0.7635, 0.2808, 0.3983], ["In", 0.494, 0.4932, 0.3983], ["In", 0.725, 0.7085, 0.4033], ["P", 0.1425, 0.3638, 0.3611], ["P", 0.3794, 0.1264, 0.3567], ["P", 0.1235, 0.8887, 0.3596], ["P", 0.3752, 0.6257, 0.3579], ["P", 0.6226, 0.3784, 0.3573], ["P", 0.8833, 0.1341, 0.3626], ["P", 0.6335, 0.8622, 0.3606], ["P", 0.866, 0.6247, 0.3577], ["In", 0.0075, 0.2545, 0.3194], ["In", 0.2512, 0.0015, 0.3175], ["In", 0.9983, 0.7539, 0.3194], ["In", 0.248, 0.4969, 0.3189], ["In", 0.5022, 0.2507, 0.3172], ["In", 0.7555, 0.0004, 0.3211], ["In", 0.5014, 0.7512, 0.3184], ["In", 0.7478, 0.5005, 0.3169], ["P", 0.125, 0.125, 0.2783], ["P", 0.375, 0.375, 0.2783], ["P", 0.125, 0.625, 0.2783], ["P", 0.375, 0.875, 0.2783], ["P", 0.625, 0.125, 0.2783], ["P", 0.875, 0.375, 0.2783], ["P", 0.625, 0.625, 0.2783], ["P", 0.875, 0.875, 0.2783], ["In", 0.0, 0.0, 0.2385], ["In", 0.25, 0.25, 0.2385], ["In", 0.0, 0.5, 0.2385], ["In", 0.25, 0.75, 0.2385], ["In", 0.5, 0.0, 0.2385], ["In", 0.75, 0.25, 0.2385], ["In", 0.5, 0.5, 0.2385], ["In", 0.75, 0.75, 0.2385], ["P", 0.125, 0.375, 0.1988], ["P", 0.375, 0.125, 0.1988], ["P", 0.125, 0.875, 0.1988], ["P", 0.375, 0.625, 0.1988], ["P", 0.625, 0.375, 0.1988], ["P", 0.875, 0.125, 0.1988], ["P", 0.625, 0.875, 0.1988], ["P", 0.875, 0.625, 0.1988], ["In", 0.0, 0.25, 0.159], ["In", 0.25, 0.0, 0.159], ["In", 0.0, 0.75, 0.159], ["In", 0.25, 0.5, 0.159], ["In", 0.5, 0.25, 0.159], ["In", 0.75, 0.0, 0.159], ["In", 0.5, 0.75, 0.159], ["In", 0.75, 0.5, 0.159], ["P", 0.125, 0.125, 0.1193], ["P", 0.375, 0.375, 0.1193], ["P", 0.125, 0.625, 0.1193], ["P", 0.375, 0.875, 0.1193], ["P", 0.625, 0.125, 0.1193], ["P", 0.875, 0.375, 0.1193], ["P", 0.625, 0.625, 0.1193], ["P", 0.875, 0.875, 0.1193], ["In", 0.9975, 0.0046, 0.0797], ["In", 0.2536, 0.2437, 0.0788], ["In", 0.0019, 0.5038, 0.0773], ["In", 0.251, 0.7495, 0.0781], ["In", 0.4943, 0.9997, 0.078], ["In", 0.7533, 0.2463, 0.08], ["In", 0.5023, 0.498, 0.0801], ["In", 0.7532, 0.7489, 0.0773], ["P", 0.1293, 0.3725, 0.0398], ["P", 0.3597, 0.1102, 0.0363], ["P", 0.1262, 0.8868, 0.04], ["P", 0.3811, 0.6191, 0.0383], ["P", 0.6264, 0.3682, 0.041], ["P", 0.8738, 0.127, 0.0372], ["P", 0.6168, 0.8672, 0.0389], ["P", 0.8877, 0.6363, 0.0336], ["In", 0.9916, 0.2667, 0.9978], ["In", 0.1924, 0.0093, 0.9855], ["In", 0.9764, 0.8199, 0.9955], ["In", 0.2881, 0.4628, 0.0003], ["In", 0.5063, 0.2289, 0.0046], ["In", 0.7343, 0.0046, 0.0011], ["In", 0.5239, 0.7145, 0.9961], ["In", 0.7575, 0.4899, 0.0035], ["O", 0.9634, 0.7496, 0.7245], ["Sr", 0.2239, 0.8025, 0.5478], ["Sr", 0.8835, 0.1531, 0.8043], ["O", 0.0068, 0.521, 0.4795], ["Si", 0.0791, 0.0858, 0.7431], ["Sr", 0.5931, 0.9662, 0.799], ["Sr", 0.7296, 0.2456, 0.9243], ["O", 0.6132, 0.3787, 0.8901], ["Si", 0.7188, 0.0202, 0.8773], ["Sr", 0.2121, 0.5521, 0.4632], ["O", 0.258, 0.7556, 0.4468], ["O", 0.8266, 0.878, 0.9734], ["O", 0.4553, 0.3964, 0.7976], ["O", 0.4059, 0.3466, 0.9738], ["O", 0.0581, 0.1037, 0.5794], ["O", 0.3045, 0.0773, 0.6266], ["O", 0.7914, 0.7391, 0.6812], ["O", 0.2697, 0.2379, 0.715], ["O", 0.4278, 0.1259, 0.7959], ["Sr", 0.8827, 0.3804, 0.7375], ["O", 0.763, 0.0125, 0.8353], ["O", 0.1705, 0.1587, 0.4281], ["Sr", 0.6392, 0.7871, 0.639], ["Sr", 0.0108, 0.0324, 0.9109], ["O", 0.3253, 0.5787, 0.6821], ["Sr", 0.3479, 0.0498, 0.7411], ["Sr", 0.4748, 0.9991, 0.5105], ["Sr", 0.7927, 0.4796, 0.4744], ["O", 0.5673, 0.3034, 0.6356], ["Sr", 0.7582, 0.4504, 0.849], ["Sr", 0.5097, 0.9864, 0.9314], ["O", 0.9679, 0.5958, 0.675], ["Sr", 0.2598, 0.2378, 0.9375], ["O", 0.1357, 0.3024, 0.6597], ["O", 0.2978, 0.4585, 0.8991], ["O", 0.6395, 0.5866, 0.973], ["O", 0.2258, 0.904, 0.8086], ["O", 0.4562, 0.1897, 0.5386], ["O", 0.6044, 0.5991, 0.4278], ["Sr", 0.0289, 0.0194, 0.5163], ["O", 0.4572, 0.9307, 0.6931], ["Sr", 0.9738, 0.4244, 0.6434], ["O", 0.8219, 0.6163, 0.8849], ["Sr", 0.3, 0.6006, 0.6189], ["O", 0.3108, 0.0319, 0.9452], ["O", 0.892, 0.3809, 0.4218], ["O", 0.4909, 0.7938, 0.5136], ["O", 0.6656, 0.986, 0.6664], ["O", 0.7966, 0.7736, 0.4491], ["O", 0.658, 0.776, 0.8008], ["O", 0.5488, 0.6358, 0.6791], ["Sr", 0.7531, 0.1804, 0.5218], ["O", 0.8874, 0.3347, 0.89], ["Sr", 0.5692, 0.3223, 0.5755], ["Si", 0.2597, 0.4703, 0.5424], ["O", 0.628, 0.0941, 0.4778], ["O", 0.2969, 0.2599, 0.8689], ["Sr", 0.5188, 0.6487, 0.556], ["Si", 0.9921, 0.3106, 0.8622], ["O", 0.5147, 0.7892, 0.9472], ["O", 0.4486, 0.6218, 0.7423], ["O", 0.1769, 0.6352, 0.776], ["O", 0.7533, 0.2866, 0.7781], ["O", 0.6427, 0.1192, 0.4088], ["O", 0.9606, 0.0288, 0.7562], ["Sr", 0.0193, 0.5861, 0.5415], ["Sr", 0.5011, 0.4878, 0.9304], ["O", 0.1083, 0.3941, 0.7269], ["O", 0.1746, 0.7591, 0.6115], ["Si", 0.5914, 0.1784, 0.4457], ["O", 0.815, 0.0726, 0.9038], ["O", 0.4544, 0.197, 0.4435], ["O", 0.6039, 0.0987, 0.881], ["Sr", 0.2236, 0.0903, 0.8331], ["Sr", 0.7198, 0.188, 0.6512], ["O", 0.6882, 0.8905, 0.8894], ["O", 0.7819, 0.188, 0.5874], ["O", 0.1433, 0.1495, 0.7764], ["Sr", 0.6574, 0.471, 0.6593], ["O", 0.1042, 0.3744, 0.8821], ["Sr", 0.8037, 0.7952, 0.5321], ["Si", 0.2194, 0.5266, 0.9302], ["Sr", 0.4692, 0.7491, 0.4547], ["Sr", 0.2691, 0.1389, 0.5669], ["Sr", 0.8093, 0.7904, 0.8404], ["O", 0.1662, 0.428, 0.9562], ["O", 0.446, 0.9412, 0.4403], ["Sr", 0.4274, 0.3289, 0.4945], ["O", 0.3618, 0.4163, 0.4289], ["O", 0.7948, 0.5938, 0.531], ["Si", 0.5754, 0.9989, 0.7001], ["O", 0.4917, 0.4326, 0.7026], ["O", 0.6639, 0.5198, 0.5876], ["Sr", 0.0922, 0.8306, 0.7654], ["Si", 0.1645, 0.8384, 0.8421], ["Sr", 0.5672, 0.3043, 0.7518], ["O", 0.8266, 0.9889, 0.5177], ["O", 0.4433, 0.7455, 0.6044], ["Sr", 0.3409, 0.8822, 0.6413], ["Sr", 0.3687, 0.5998, 0.8004], ["O", 0.96, 0.3784, 0.8257], ["O", 0.0227, 0.7879, 0.5223], ["Sr", 0.7213, 0.743, 0.9311], ["O", 0.865, 0.3759, 0.9737], ["O", 0.2347, 0.3857, 0.5073], ["Sr", 0.0859, 0.5896, 0.8314], ["O", 0.0487, 0.1843, 0.712], ["Sr", 0.9641, 0.2779, 0.5663], ["O", 0.089, 0.1529, 0.9661], ["Sr", 0.0023, 0.7482, 0.458], ["Sr", 0.273, 0.3288, 0.776], ["Sr", 0.4046, 0.2375, 0.6643], ["Sr", 0.0547, 0.3157, 0.4664], ["O", 0.2552, 0.9902, 0.5181], ["O", 0.618, 0.1194, 0.974], ["O", 0.0963, 0.6197, 0.4118], ["O", 0.5403, 0.1333, 0.7066], ["Sr", 0.9511, 0.499, 0.9242], ["O", 0.8122, 0.5738, 0.7297], ["Sr", 0.97, 0.7722, 0.6328], ["Si", 0.7692, 0.4935, 0.5605], ["O", 0.9517, 0.217, 0.5063], ["Si", 0.8811, 0.6599, 0.7037], ["O", 0.3163, 0.5908, 0.9537], ["O", 0.1716, 0.4482, 0.5752], ["O", 0.1582, 0.9911, 0.7235], ["O", 0.8892, 0.4698, 0.5822], ["Si", 0.1453, 0.2856, 0.7029], ["O", 0.8212, 0.3491, 0.6755], ["O", 0.2377, 0.7293, 0.8556], ["O", 0.0355, 0.7961, 0.8296], ["Sr", 0.4996, 0.2591, 0.8438], ["O", 0.7982, 0.811, 0.5949], ["O", 0.7341, 0.3865, 0.5339], ["O", 0.2358, 0.4475, 0.8296], ["O", 0.0262, 0.1785, 0.8576], ["Si", 0.4501, 0.5664, 0.7019], ["O", 0.3956, 0.4627, 0.5528], ["O", 0.9476, 0.9655, 0.6511], ["Sr", 0.2378, 0.7915, 0.9198], ["Sr", 0.637, 0.715, 0.74], ["O", 0.2367, 0.6015, 0.5278], ["O", 0.0871, 0.8846, 0.9561], ["Sr", 0.8649, 0.0053, 0.5938], ["Sr", 0.7931, 0.9789, 0.4539], ["O", 0.6644, 0.2977, 0.4493], ["Sr", 0.2478, 0.9678, 0.4543], ["Sr", 0.8476, 0.9332, 0.706], ["O", 0.6405, 0.9446, 0.7354], ["O", 0.0124, 0.9647, 0.4478], ["Sr", 0.1503, 0.5904, 0.7161], ["Si", 0.2365, 0.3826, 0.8668], ["O", 0.1242, 0.6084, 0.9144], ["Sr", 0.1073, 0.0875, 0.6473], ["O", 0.155, 0.9307, 0.8753]]}, "definitions": "The barrier for holes is the channel's valence edge less the insulator's, and that for electrons is the insulator's conduction edge less the channel's. By our own rule, the glass's valence edge passes over one filled level for every 20 anions, which in oxides usually puts it 0.2 to 0.7 eV under the highest, and with nitrogen can put it further. Its conduction edge passes over up to as many empty levels that are spread over fewer than ten atoms.", "run_times": ["r²SCAN and HSE06 on the channel's crystal in our DFT code (8 atoms): 28 s on 16 vCPUs (AMD EPYC).", "melt, quench and vibrations of the glass with PET-MAD, 6 runs (99 atoms): 1,245 to 2,985 s each on 4 vCPUs (AMD EPYC).", "r²SCAN relaxation of the glass in our DFT code, 6 runs (99 atoms): 154 to 745 s each on 16 vCPUs (AMD EPYC, Intel Xeon).", "levels of the glass in our DFT code, once with HSE06 and twice with dielectric-dependent PBE0, 6 runs (99 atoms): 181 to 401 s each on 16 vCPUs (AMD EPYC, Intel Xeon).", "melt and quench of the insulator on the channel with PET-MAD, 10 runs (243 atoms): 553 to 802 s each on 16 vCPUs (Intel Xeon).", "r²SCAN relaxation of the stack in our DFT code, 10 runs (243 atoms): 340 to 906 s each on 16 vCPUs (AMD EPYC, Intel Xeon)."]}